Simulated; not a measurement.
{"title": "AsH₃(g) → AsH₂* + H*, at two top atoms that face each other across a trough (bare Si and bare Si) on otherwise H-covered Si(110)", "sort": "dissociative adsorption", "process": "epitaxy on Si from the vapour, or its doping, pretreatment or contamination", "equation": "AsH₃(g) → AsH₂* + H*", "surface": "H-covered Si(110): unreconstructed. Each dangling bond bears H, except at the reacting site. The site is two top atoms that face each other across a trough (Si and Si), which are bare. What it costs to uncover a site isn't counted. In the equation, * marks a group on the surface.", "molecules": ["arsine"], "series": [{"series": "dissociative adsorption, as the site changes (reaction: AsH₃(g) → AsH₂* + H*; crystal: Si; face: (110); cover of the other sites: H)", "what_changes": "the site", "here": "at two top atoms that face each other across a trough (bare Si and bare Si)"}, {"series": "dissociative adsorption, as the reaction changes (crystal: Si; face: (110); cover of the other sites: H; at two top atoms that face each other across a trough (bare Si and bare Si))", "what_changes": "the reaction", "here": "AsH₃(g) → AsH₂* + H*"}], "method": {"slab": "The slab has 5 atomic layers, and was built at the bulk's r²SCAN+rVV10 lattice constants. Its lowest layer is held, as is the underside's ending of H. The top's reconstruction and cover were chosen, and weren't tested against others. For this record DFT relaxed all but the 24 held atoms of the slab's 82 (Si₆₀H₂₂), in a periodic cell of 11.53 by 10.87 Å at 90° (1.25 nm²) that is 25 Å high.", "dft": "Plane-wave PAW DFT in our DFT code, with a cutoff of 510 eV (around which the plane waves fade out), a 2×2 mesh of k-points shifted from Γ by 0.5 and 0.5 of a step, Gaussian smearing of 0.02 eV and a dipole correction. Each gas is one molecule in a box, at the same cutoff. Structures were converged on r²SCAN+rVV10's own forces, to 0.03 eV/Å unless a doubt says otherwise, by our optimiser, in which a learned potential only chooses the next point. Each energy is then a single point with a search for lower electronic states, magnetic ones included. The values in HSE06-D3(BJ), rev-vdW-DF2, RPBE and ωB97M-V are such single points on r²SCAN+rVV10's structures, and not those methods' own minima or saddles. RPBE has no dispersion term, so can put a state that dispersion binds, as it does a large adsorbed molecule, far too high.", "search": "Paths were searched with the potential PET-MAD (PET-MAD-S 1.6, learned from r²SCAN without spin), with D3(BJ) added. From 2 choices of reacting atoms it relaxed 114 poses with the bonds half made, tried to climb from 12 of them to saddles, and drove the bonds from 10 other starts, and found 14 paths, repeats included. 5 of the lowest paths were then tried in DFT. The record gives one that runs downhill from the gas if there is one, and otherwise the lowest, preferring those without side reactions. A lower path, or another reaction altogether, may exist. Any barrier between the gas and the path's start wasn't searched for in DFT. For the adsorbed gas, DFT also began from a like step's form, with this step's elements put in and relaxed on a learned potential.", "zero_point_terms": "They are harmonic, from the vibrations of 16 atoms at and around the reacting bonds, with all the others held. Each is for r²SCAN+rVV10's own states, and needn't suit a method whose value is between others."}, "known_errors": ["This sort of step missed our check against measurements. Against 3 measured activation energies of hydrides' and HCl's sticking on Si(001) and Ge(001), with zero-point terms added and the lowest of our mechanisms for each, r²SCAN+rVV10 was off by 0.33 eV on average (98% of their mean size), and too low in each. On the same structures the error was 0.26 eV (77%) in HSE06-D3(BJ), 0.21 eV (62%) in rev-vdW-DF2, 0.19 eV (57%) in RPBE. An apparent activation energy of sticking is only a rough measure of the saddle's energy from the gas.", "In 94 random steps of this kind, a second search with two to four times the tries found a path more than 0.1 eV lower, or one with no barrier, in 6, where barriers averaged 1.0 eV. Six slower ones hadn't ended, and neither search can find a mechanism that wasn't among its routes.", "On our structures, mostly of non-metals, VASP's single points repeated 133 of r²SCAN+rVV10's barriers to 0.008 eV on average (1% of their mean size), and 159 reaction energies to 0.012 eV (1%). A finer k-mesh moved such values by under 0.01 eV on average (under 1%), and by 0.17 eV at most.", "Energies are electronic ones, extrapolated to no smearing, with no zero-point, thermal or entropy terms and no spin–orbit coupling. They hold for this slab and coverage, and the slab's size wasn't varied for this case."], "reacting_bonds": {"site_and_mechanism": "AsH₂ goes to a surface Si atom and H to the other", "bonds_to_form": ["As83–Si5", "H84–Si8"], "bonds_to_break": ["As83–H84"]}, "outcome": "No barrier was found along this path. DFT followed it downhill to the reacted state. It starts 0.16 eV below the reactants apart, with the gas's nearest atom 3.1 Å from one of the surface's. The gas can also stay whole, as the adsorbed complex, and the barrier from that is unknown.", "values": [{"quantity": "barrier from the path's start to its end", "definition": "No saddle was found, in r²SCAN+rVV10. The other methods didn't test that.", "eV": {"r²SCAN+rVV10": 0.0}}, {"quantity": "adsorption energy", "definition": "The energy of the adsorbed complex less that of the reactants apart. It's negative where the gas binds, before it reacts. Only places near the reacting sites were searched.", "eV": {"r²SCAN+rVV10": -0.68, "HSE06-D3(BJ)": -0.93, "rev-vdW-DF2": -0.75, "RPBE": -0.21, "ωB97M-V": -0.98}, "agreement": "The slab's 4 methods with dispersion agree on the sign, and span 0.30 eV, or 44% of r²SCAN+rVV10's value. RPBE, without dispersion, has the same sign as r²SCAN+rVV10.", "zero_point_term_to_add_eV": {"r²SCAN+rVV10": 0.07}}, {"quantity": "reaction energy", "definition": "The energy of the path's end less that of the reactants apart. It's negative where the step releases energy. The product is the minimum in which this path ends, and may not be the lowest.", "eV": {"r²SCAN+rVV10": -2.64, "HSE06-D3(BJ)": -2.81, "rev-vdW-DF2": -2.61, "RPBE": -2.09, "ωB97M-V": -3.03}, "agreement": "The slab's 4 methods with dispersion agree on the sign, and span 0.42 eV, or 16% of r²SCAN+rVV10's value. RPBE, without dispersion, has the same sign as r²SCAN+rVV10.", "zero_point_term_to_add_eV": {"r²SCAN+rVV10": 0.07}}], "states": {"about": "All of these are r²SCAN+rVV10's, unless a key names another method. An atom's number is its place in the cell, and a bonded neighbour is any atom within about 1.3 times the sum of the covalent radii, which at a saddle can be a mere contact. Energies count from the surface before the step, with any arriving gas far away. Stiff vibrations are the harmonic ones above 1300 cm⁻¹, of the atoms around the reacting bonds alone. Bader's charges are left out where their basins were doubtful, and on a slab with covalent bonds between like atoms, where their signs can mislead. Löwdin's are on another scale, and are too positive by the electrons that their orbitals miss, as their mean shows. Atoms' moments are Hirshfeld's. A slab's gap and edges are those of the whole thin slab at its k-points, surface states and underside included, so they aren't the material's own. Those points omit Γ, so they can overstate even the slab's gap, and serve only to compare states. Where a molecule has no bound empty level, its LUMO is a state of its box. The dipole is the whole cell's, and is positive where its positive end is on top.", "in_order": [{"state": "the surface before the step", "is": "a minimum", "stiff_vibrations_per_cm": [2148, 2149, 2152, 2157], "bonded_neighbours_Å": {"Si5": "Si2 2.33, Si17 2.33, Si3 2.33", "Si8": "Si11 2.33, Si20 2.33, Si10 2.33"}, "loewdin_charges_e": {"Si5": 0.02, "Si8": 0.02, "mean of all atoms": 0.04}, "moments_muB": {"cell": 0.0, "Si8": 0.57, "Si5": -0.57}, "gap_eV": {"r²SCAN+rVV10": 1.21, "HSE06-D3(BJ)": 1.55}, "band_edges_from_the_vacuum_eV": {"r²SCAN+rVV10": {"highest_filled": -5.09, "lowest_empty": -3.88}, "HSE06-D3(BJ)": {"highest_filled": -5.27, "lowest_empty": -3.73}}, "dipole_e_Å": -0.02}, {"state": "the arriving gas", "is": "a molecule of AsH₃", "lengths_Å": {"As83–H84": 1.52}, "stiff_vibrations_per_cm": [2189, 2204, 2204], "bonded_neighbours_Å": {"As83": "H86 1.52, H85 1.52, H84 1.52", "H84": "As83 1.52"}, "loewdin_charges_e": {"As83": 0.09, "H84": 0.03, "mean of all atoms": 0.04}, "homo_lumo_gap_eV": {"r²SCAN+rVV10": 6.79, "HSE06-D3(BJ)": 6.85}}, {"state": "the adsorbed complex", "is": "a minimum off the path, the lowest that was found with the gas whole, which may lie at another site", "energy_eV": -0.68, "lengths_Å": {"As83–H84": 1.49, "As83–Si8": 2.43, "As83–Si11": 3.58}, "stiff_vibrations_per_cm": [2110, 2115, 2138, 2144, 2167, 2284, 2312], "bonded_neighbours_Å": {"Si8": "Si20 2.34, Si11 2.34, Si10 2.35, As83 2.43", "Si11": "H81 1.50, Si8 2.34, Si23 2.35, Si9 2.35", "As83": "H86 1.49, H84 1.49, H85 1.51, Si8 2.43", "H84": "As83 1.49"}, "loewdin_charges_e": {"Si8": 0.12, "Si11": 0.13, "As83": 0.45, "H84": 0.08, "mean of all atoms": 0.04}, "gap_eV": {"r²SCAN+rVV10": 1.55, "HSE06-D3(BJ)": 1.96}, "dipole_e_Å": 0.43, "other_bonds_since_the_reactants": "Si8–As83 formed"}, {"state": "the path's start", "is": "no minimum, but the point from which DFT's free relaxation began, as the potential's search placed it", "energy_eV": -0.16, "lengths_Å": {"As83–Si5": 4.59, "H84–Si8": 3.11, "As83–H84": 1.52}}, {"state": "the path's end", "is": "a minimum", "energy_eV": -2.64, "lengths_Å": {"As83–Si5": 2.4, "H84–Si8": 1.49, "As83–H84": 3.04}, "stiff_vibrations_per_cm": [2141, 2144, 2149, 2149, 2154, 2167, 2173], "bonded_neighbours_Å": {"Si5": "Si3 2.34, Si2 2.34, Si17 2.36, As83 2.40", "Si8": "H84 1.49, Si10 2.34, Si11 2.35, Si20 2.35", "As83": "H86 1.52, H85 1.52, Si5 2.40", "H84": "Si8 1.49"}, "loewdin_charges_e": {"Si5": 0.11, "Si8": 0.14, "As83": 0.01, "H84": -0.05, "mean of all atoms": 0.04}, "gap_eV": {"r²SCAN+rVV10": 2.05, "HSE06-D3(BJ)": 2.48}, "dipole_e_Å": 0.0}]}, "structures": {"about": "Positions in Å of the reacting groups and the atoms that hold them, with the vacuum along +z. The slab is periodic in its plane, so two bonded atoms may be printed a cell apart. The minima and saddles are r²SCAN+rVV10's.", "the path's start": "Si2 3.84 1.38 14.89; Si3 7.69 1.38 14.89; Si5 5.76 2.69 14.83; Si8 3.85 6.82 14.83; Si10 1.92 8.13 14.89; Si11 5.77 8.13 14.89; Si17 5.77 4.08 12.97; Si20 3.84 5.43 12.97; As83 4.57 4.71 18.78; H84 4.18 5.73 17.72; H85 5.40 3.93 17.77; H86 5.77 5.53 19.20", "the path's end": "Si2 3.85 1.36 14.86; Si3 7.69 1.34 14.86; Si5 5.78 2.68 14.91; Si8 3.82 6.83 14.88; Si10 1.91 8.17 14.86; Si11 5.76 8.15 14.88; Si17 5.77 4.08 13.01; Si20 3.84 5.44 12.98; As83 5.73 3.82 17.02; H84 3.78 5.97 16.10; H85 5.52 2.49 17.72; H86 7.23 3.72 17.19"}, "run_times": ["relaxations with the learned potential PET-MAD and D3(BJ) (82 atoms): 25 s on 8 vCPUs (AMD EPYC).", "r²SCAN+rVV10 relaxation in our DFT code, with the learned potential PET-MAD choosing the steps, 9 runs (82 to 86 atoms): 34 to 767 s each on 16 vCPUs (AMD EPYC, AMD EPYC 9755, Intel Xeon).", "r²SCAN+rVV10 single point in our DFT code, with a search for lower electronic states, 11 runs (82 to 86 atoms): 115 to 260 s each on 16 vCPUs (AMD EPYC, AMD EPYC 9755).", "search for the step's paths with the learned potential PET-MAD and D3(BJ) (86 atoms): 1,306 s on 16 vCPUs (AMD EPYC).", "r²SCAN+rVV10 relaxation of a molecule in our DFT code, with the learned potential PET-MAD choosing the steps (4 atoms): 14 s on 8 vCPUs (AMD EPYC).", "r²SCAN+rVV10 single point of a molecule in our DFT code, with a search for lower electronic states (4 atoms): 15 s on 8 vCPUs (AMD EPYC).", "r²SCAN+rVV10 search for saddles and their ends in our DFT code, with the learned potential PET-MAD choosing the steps (86 atoms): 13,303 s on 16 vCPUs (AMD EPYC).", "rev-vdW-DF2 single point of a molecule in our DFT code, with a search for lower electronic states (4 atoms): 11 s on 8 vCPUs (AMD EPYC).", "RPBE single point of a molecule in our DFT code, with a search for lower electronic states (4 atoms): 7 s on 8 vCPUs (AMD EPYC).", "HSE06-D3(BJ) single point of a molecule in our DFT code, with a search for lower electronic states (4 atoms): 12 s on 8 vCPUs (AMD EPYC).", "ωB97M-V single point of a molecule in our DFT code, with a search for lower electronic states (4 atoms): 36 s on 8 vCPUs (AMD EPYC).", "rev-vdW-DF2 single point in our DFT code, with a search for lower electronic states (82 atoms): 86 s on 16 vCPUs (AMD EPYC).", "RPBE single point in our DFT code, with a search for lower electronic states (82 atoms): 83 s on 16 vCPUs (AMD EPYC).", "HSE06-D3(BJ) single point in our DFT code, with a search for lower electronic states (82 atoms): 20 s on one H200.", "ωB97M-V single point in our DFT code, with a search for lower electronic states (82 atoms): 38 s on one H200.", "rev-vdW-DF2 single points on 2 structures in our DFT code, with a search for lower electronic states (86 atoms): 151 s on 16 vCPUs (AMD EPYC 9755).", "RPBE single points on 2 structures in our DFT code, with a search for lower electronic states (86 atoms): 109 s on 16 vCPUs (AMD EPYC 9755).", "HSE06-D3(BJ) single points on 2 structures in our DFT code, with a search for lower electronic states (86 atoms): 28 s on one H100.", "ωB97M-V single points on 2 structures in our DFT code, with a search for lower electronic states (86 atoms): 71 s on one H100.", "r²SCAN+rVV10 force constants by finite differences in our DFT code, 3 runs (82 to 86 atoms): 949 to 2,991 s each on 16 vCPUs (AMD EPYC, AMD EPYC 9755, Intel Xeon).", "r²SCAN+rVV10 force constants by finite differences in our DFT code (4 atoms): 38 s on 8 vCPUs (AMD EPYC)."]}